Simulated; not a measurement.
{"fragment": "RhF", "formula": "RhF", "covered_by": "I*, 4 in the cell, or 4.0 a nm²", "face": "Rh(111)", "about": "Part of a network of reactions for the thermal atomic layer deposition of Rh on itself. The slab was cut from the crystal at rev-vdW-DF2's lattice (a = 3.811 Å), and is 6.6 Å thick, with its lowest 50% of atoms held. In rev-vdW-DF2's tests of this slab with Cl, CO and an adatom, a finer k-mesh than the energies' moved an energy of adsorption by up to 0.01 eV (0.6%), a wider cell (where the site was the same) by 0.04 eV (2.1%), and more held layers by 0.06 eV (3.0%), where the percentages are of those energies' mean size. The clean slab has no moment in rev-vdW-DF2, but r²SCAN+rVV10 has a magnetic state that is 3 meV an atom lower, which isn't used.", "method": "Plane-wave PAW DFT in our DFT code. rev-vdW-DF2 made the structures and vibrations, from starts that learned potentials proposed, and r²SCAN+rVV10, optB88-vdW and RPBE are single points on those structures. optB88-vdW is close kin to rev-vdW-DF2, so their agreement shows little. RPBE has no dispersion, so it binds large fragments too weakly, to the slab and to each other. A star marks what is adsorbed. Energies are electronic, with no zero-point energy unless they say so. PET-MAD ran with D3 dispersion. The slab is Rh64, with its lowest 32 atoms held, in a cell of 1.01 nm² by 22.5 Å, with a dipole correction. Its k-mesh is 2×2 shifted for structures and 3×3 shifted for energies, which are extrapolated from a Gaussian smearing of 0.2 eV. Each energy had a search for lower electronic states. rev-vdW-DF2's also tested for a magnet, and the other methods have spin only where it found one. In a bond or a structure the slab's atoms are marked (s) and the layer's (l), and z is from the slab's highest atom under the layer alone. Atoms count as bonded within 1.22 times the sum of their covalent radii plus 0.1 Å, and hollows of different stacking aren't told apart. Wavenumbers are with the slab held still, so by the reduced mass the stretch of a bond to one of its atoms is too low, by up to about half where that atom is much the lighter. The layer is held still too, so the stretch of a heavy atom's bond to one of its light atoms can be several times too low. The layer's copies are spectators, and whatever the equation names is added to them. Every structure has that same count, which stay whole on the slab but are arranged anew, and its energy is taken against the layer alone, as its own search arranged it, which needn't be the lowest way. What is added can squeeze the spectators into the rest of a small cell, which can cost more than on a wide face at this coverage. Only a metal atom that is added, bare or in a complex, may bond to spectators, and not if one of its ligands is their like. Any other bond to one counts as another species, and so as another step. Whether such a layer would form, or last at a process's temperature, isn't tested here.", "the_layer_alone_in_rev-vdW-DF2": {"copies_by_their_bonds": {"I to 3 Rh": 4}}, "known_errors": ["Against 9 binding energies of H, O and small molecules on Ru, Rh and Ir, derived from measurements, the mean absolute error was 0.33 eV (29% of the mean size) in rev-vdW-DF2, 0.49 (43%) in r²SCAN+rVV10, 0.33 (29%) in optB88-vdW and 0.29 (25%) in RPBE. In rev-vdW-DF2, all of them were too strong. RPBE's error is mostly that of NH₃ and two alkanes, which it binds too weakly or not at all. In rev-vdW-DF2, 7 differences between them of over 0.2 eV (0.61 on average) were 25% off, and 100% had the right sign. So rev-vdW-DF2 missed our pass mark (0.2 eV and 25%, with differences under 50% off and 85% right in sign). Trends between faces are barely tested. No measured case had a halogen, a precursor or a large ligand, or was on Mo or a compound.", "In all 26 whole reactions that were checked against tabulated enthalpies (of metal halides, carbonyls and RuO₄), all four methods put the way from the gaseous precursor to the film too far uphill, by a mean 1.6 to 1.9 eV a molecule (47% to 57% of the mean size). Their spread doesn't show this error, and how it's shared among the steps is unknown.", "That check is of clean faces. Among spectators only two values were checked, water's binding among O on Ru and CO's barrier to burning among O on Rh (with 0.44 of a layer, against the measured 0.5), and the mean absolute error was 0.18 eV (20% of the mean size) in rev-vdW-DF2, 0.33 (37%) in r²SCAN+rVV10, 0.18 (21%) in optB88-vdW and 0.27 (30%) in RPBE. These are too few for a pass.", "A lower arrangement may exist. A fragment that is no step's reactant has seldom had such a start.", "Of 161 random states and tops on covered faces, a search twice as long from another seed found one lower by over 0.1 eV for 29 (18%), by 1.12 eV at most, and only a higher one for 25. It found one for 1 of the 2 that had none.", "In 14 random cases with no spin in the narrower cells, VASP's r²SCAN+rVV10 gave the saddles' heights over their two ends within 0.008 eV of this program's on average (1.0% of their mean size), and 0.04 eV at worst."], "search": "The learned potential PET-MAD relaxed 56 starts, and then 32 changes to the lowest. Some were set aside, as it broke up (1 start). Another learned potential relaxed the lowest again. DFT relaxed 5 of the proposed structures.", "reaction": "Rh(solid) + HF(g) → RhF* + 0.5 H2(g)", "its_energy_eV": {"covered": {"rev-vdW-DF2": 1.11, "r²SCAN+rVV10": 1.14, "optB88-vdW": 0.98, "RPBE": 1.2, "range": "0.22 eV, 20% of their mean size (0.16 eV without RPBE)", "signs": "agree"}, "clean": {"rev-vdW-DF2": 1.03, "r²SCAN+rVV10": 1.02, "optB88-vdW": 0.92, "RPBE": 1.01}}, "rise_from_the_clean_face_eV": {"rev-vdW-DF2": 0.08, "r²SCAN+rVV10": 0.12, "optB88-vdW": 0.05, "RPBE": 0.2, "range": "0.15 eV, 133% of their mean size (0.07 eV without RPBE)", "signs": "agree"}, "in_rev-vdW-DF2": {"bonded": "Rh to 3 Rh; Rh to a spectator's I", "bonded_on_the_clean_face": "Rh to 3 Rh", "bonds_to_the_slab_Å": {"Rh1–Rh(s)": [2.48, 2.52, 2.7]}, "own_bonds_Å": {"Rh1–F2": 1.93}, "bader_charge_e": -0.24, "bader_charges_e": {"Rh1": 0.37, "F2": -0.61}, "work_function_eV": {"the_layer_alone": 4.45, "with_it": 4.99}, "wavenumbers_cm-1": "52 59 104 107 164 527", "to_the_nearest_spectators_Å": ["Rh1–I(l) 2.69", "F2–I(l) 3.48", "Rh1–I(l) 4.16"], "structure_Å": "Rh1 0.00 0.00 2.03; F2 0.95 -0.64 3.58; Rh(s) -0.27 -1.45 -0.01; Rh(s) -1.60 0.83 0.02; Rh(s) 1.08 0.90 -0.01; I(l) -1.43 2.27 2.21; I(l) 3.70 -2.22 2.15; I(l) -2.91 -2.97 2.19"}, "run_times": ["a search for a fragment's layers with the learned potential PET-MAD (74 atoms): 710 s on 16 vCPUs (AMD EPYC).", "anneals by molecular dynamics, and relaxations with a learned potential, and not DFT (68 atoms): 116 s on one shared H100.", "relaxations with a learned potential, and not DFT, 2 runs (68 to 70 atoms): 1 to 2 s each on one shared H100.", "rev-vdW-DF2 relaxation of a slab in our DFT code, 9 runs (68 to 70 atoms): 39 to 362 s each on 16 vCPUs (AMD EPYC, Intel Xeon).", "rev-vdW-DF2 single point on a slab in our DFT code, with a search for lower electronic states, 3 runs (68 to 70 atoms): 21 to 371 s each on 16 vCPUs (AMD EPYC, Intel Xeon).", "a search for a fragment's poses with the learned potential PET-MAD (66 atoms): 134 s on 16 vCPUs (AMD EPYC).", "a search for a fragment's poses among spectators with the learned potential PET-MAD (70 atoms): 176 s on 16 vCPUs (AMD EPYC).", "r²SCAN+rVV10 single point on a slab in our DFT code, with a search for lower electronic states, 2 runs (68 to 70 atoms): 128 to 243 s each on 16 vCPUs (AMD EPYC, Intel Xeon).", "optB88-vdW single point on a slab in our DFT code, with a search for lower electronic states, 2 runs (68 to 70 atoms): 39 to 70 s each on 16 vCPUs (AMD EPYC).", "RPBE single point on a slab in our DFT code, with a search for lower electronic states, 2 runs (68 to 70 atoms): 33 to 140 s each on 16 vCPUs (AMD EPYC, Intel Xeon).", "rev-vdW-DF2 force constants of an adsorbate by finite differences in our DFT code (70 atoms): 518 s on 16 vCPUs (Intel Xeon)."]}